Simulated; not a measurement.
{"formula": "Cs2Y7CBr18", "space_group": "R-3", "property": "relaxed structure and formation energy", "method": {"name": "r²SCAN+rVV10", "program": "dft", "known_error": "On compounds with a large volume per atom in our tests, it missed measured formation enthalpies by 0.06 eV per atom and volumes by 1.7% on average. Its competing phases and elements may have used any of our builds. Put on one zero, their energies agreed within 0.13 meV per atom in nine of ten, but about one magnetic run in fifty ended in another state."}, "notes": ["A learned potential took the relaxation's first steps, and DFT finished it. No distortion of lower symmetry was looked for, except any that an order of spins or orbitals brings, so the crystal may be unstable against one.", "The hull is built from a list of measured and predicted phases of these elements, in the same method. Most of those were relaxed by a learned potential and then loosely by DFT, which in a few left the potential's cell as it was.", "In our tests the cohesive energies of 22 transition metals missed by 0.4 eV per atom on average, and a compound carries its elements' errors in proportion.", "The states at the Fermi level are averaged over about 0.1 eV.", "A label such as Y1 counts that element's sites, in the structure's order.", "Our list of phases has no other structure of this formula, so none was compared.", "Without a U, r²SCAN+rVV10 can turn an insulating oxide or halide with moments into a metal.", "r²SCAN+rVV10 can give a metal moments that are too large, or that the real one lacks, and can choose the wrong order."], "caution": "Some of these results are doubtful; see the notes after them.", "structure": {"cell": {"a": 10.32, "c": 28.584}, "sites": [["Cs", "6c", 0, 0, 0.2785], ["Y", "3a", 0, 0, 0], ["Y", "18f", 0.0516, 0.2274, 0.5515], ["C", "3b", 0, 0, 0.5], ["Br", "18f", 0.0424, 0.2321, 0.1688], ["Br", "18f", 0.0496, 0.2432, 0.944], ["Br", "18f", 0.053, 0.2397, 0.3868]], "relaxed_in": "r²SCAN+rVV10", "before_relaxation": {"source": "a guess, made by putting other elements into another crystal's structure, and relaxing or resizing it with learned potentials", "space_group": "R-3", "cell": {"a": 10.444, "c": 28.76}, "sites": [["Cs", "6c", 0, 0, 0.2786], ["Y", "3a", 0, 0, 0], ["Y", "18f", 0.0538, 0.2269, 0.5523], ["C", "3b", 0, 0, 0.5], ["Br", "18f", 0.044, 0.2392, 0.1692], ["Br", "18f", 0.0445, 0.2399, 0.9438], ["Br", "18f", 0.0548, 0.2392, 0.3871]]}}, "values": {"formation_energy_eV_per_atom": -2.03, "energy_above_hull_meV_per_atom": 5, "cohesive_energy_eV_per_atom": 4.4, "band_gap_eV": 0.0, "states_at_fermi_level_per_eV_per_atom": 0.37, "unenhanced_sommerfeld_coefficient_mJ_per_K2_per_mol_of_atoms": 0.87, "density_g_per_cm3": 4.42, "volume_Å3_per_atom": 31.38, "magnetic_order": "ferromagnetic", "kind_of_order_is_decided_in_this_method": false, "net_moment_μB_per_formula_unit": 1.0, "dimensions_of_bonding": 3, "is_polar": false, "nearest_neighbours_Å": {"Y–C": 2.59, "Y–Br": 2.78, "Cs–Br": 3.83}, "neighbours": {"Cs": "12 Br at 3.83 to 3.88 Å [CsBr₁₂ anticuboctahedron]", "Y1": "6 Br at 2.80 Å [YBr₆ octahedron]", "Y2": "1 C at 2.59 Å, 5 Br at 2.78 to 2.91 Å and 4 Y (2 at 3.63 and 2 at 3.69 Å) [YCBr₅ octahedron, angles 84 to 95°]", "C": "6 Y at 2.59 Å", "Br1": "2 Y at 2.78 and 2.79 Å (81° apart) and 1 Cs at 3.84 Å", "Br2": "2 Y at 2.80 and 2.91 Å (130° apart) and 1 Cs at 3.86 Å", "Br3": "2 Y at 2.81 and 2.82 Å (82° apart) and 2 Cs at 3.83 and 3.88 Å"}, "lowest_mixture_of_other_formulas": [{"formula": "CsY2Br7", "space_group": "Pnma", "share_of_atoms": 0.65, "formation_energy_eV_per_atom": -2.16, "structure_is_by_analogy": true}, {"formula": "Y7C2Br10", "space_group": "C2/m", "share_of_atoms": 0.264, "formation_energy_eV_per_atom": -1.762, "structure_is_by_analogy": true}, {"formula": "CsY10C4Br18", "space_group": "P-1", "share_of_atoms": 0.066, "formation_energy_eV_per_atom": -1.847, "structure_is_by_analogy": true}, {"formula": "Cs3Y2Br9", "space_group": "R-3c", "share_of_atoms": 0.021, "formation_energy_eV_per_atom": -2.172, "structure_is_from": "the Materials Project"}], "energy_above_that_mixture_meV_per_atom": 5}, "notes_on_the_results": {"notes": ["Through its 6 Br, Y1 shares corners with 6 Y (Y–Br–Y 130°). Through its 1 C and 5 Br, Y2 shares edges with 4 Y, and corners with 2 Y (Y–Br/C–Y 130 to 180°). That count leaves out Cs.", "The formation energy is relative to bcc Cs, hcp Y (ferromagnetic in r²SCAN+rVV10, unlike the real metal; the moments lower that metal by about 40 meV per Y atom), graphite and solid Br₂.", "The relaxed crystal is itself among the listed phases, one built by analogy with a form of Cs₂Lu₇CCl₁₈.", "The magnetic order is undecided, since a rougher run with opposed spins, which are slight within the atomic spheres, ended near or below parallel spins and wasn't followed up.", "Its Fermi level lies less than 0.1 eV above a gap of about 2.5 eV, with 1 electron between them for every 28 atoms. A functional without exact exchange, or a high symmetry, can spread out a carrier that the real crystal traps."]}, "run_times": {"relaxation_and_ground_state": ["The learned potential PET-MAD, first guess at the structure, which DFT may not use (28 atoms): 12 s on 4 vCPUs (Intel Xeon).", "r²SCAN+rVV10 single point, 12 runs: from 14 s (28 atoms, 50 k-points, light settings) to 5.3 min (56 atoms, 32 k-points, spin-polarised, light settings) on 16 vCPUs (Intel Xeon), summing to 13 min.", "r²SCAN+rVV10 relaxation (28 atoms, 4×4×4 k-mesh, spin-polarised, 6 steps): 60 s on 16 vCPUs (Intel Xeon).", "r²SCAN+rVV10 single point with band energies, 2 runs (28 atoms, 100 k-points, spin-polarised): 58 s (bands at 68 k-points) and 86 s (bands at 11 k-points) on 16 vCPUs (Intel Xeon).", "Together these used 4.3 vCPU-hours."]}}